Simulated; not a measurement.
{"formula": "Ba2MgIn", "space_group": "Cmcm", "property": "electric field gradients and quadrupole couplings", "method": {"name": "r²SCAN", "program": "dft", "known_error": "These runs use the DFT code's usual PAW data, as the ground state did."}, "notes": ["The gradients are for atoms at rest. Vzz is the tensor's principal value of largest size. A coupling is the size of eQVzz/h, for the isotope's tabulated quadrupole moment Q (Stone, IAEA, INDC(NDS)-0833, 2021).", "Spin–orbit coupling is left out, which can move the gradients at and beside In. In our tests it moved some heavy elements' by next to nothing, and Bi's in Bi₂Se₃ by over half.", "The gradients are those of the magnetic state, whose order, uneven filling of the orbitals or slight distortion can give a site a gradient or an asymmetry that the structure's symmetry forbids. Where it makes a site's atoms differ, the largest is given. An NQR line leaves out the hyperfine field of that order, which would split it."], "caution": "Some of these results are doubtful; see the notes after them.", "values": {"sites": {"Ba": {"Vzz_1e21_V_per_m2": 3.85, "asymmetry": 0.55, "isotope": "137Ba", "quadrupole_coupling_size_MHz": 22.0, "highest_NQR_line_MHz": 11.5}, "Mg": {"Vzz_1e21_V_per_m2": -1.7, "asymmetry": 0.61, "isotope": "25Mg", "quadrupole_coupling_size_MHz": 8.19, "highest_NQR_line_MHz": 2.31}, "In": {"Vzz_1e21_V_per_m2": 3.69, "asymmetry": 0.57, "Vzz_axis": "along b", "isotope": "115In", "quadrupole_coupling_size_MHz": 68.8, "highest_NQR_line_MHz": 11.2}}}, "structure": {"cell": {"a": 10.854, "b": 8.944, "c": 6.377}, "sites": [["Ba", "8g", 0.173, 0.358, 0.25], ["Mg", "4a", 0, 0, 0], ["In", "4c", 0, 0.718, 0.25]], "relaxed_in": "r²SCAN", "starting_structure": "a calculated one from the Alexandria database"}, "ground_state": {"method": "r²SCAN", "program": "dft", "energy_above_hull_meV_per_atom": 0, "magnetic_order": "ferromagnetic"}, "notes_on_the_results": {"notes": ["By Löwdin's projections in the DFT code, In's p orbital along the axis of Vzz holds 0.93 electrons, and the two across it 0.93 each on average. These counts move charge from anions to cations, so they compare only between sites with like neighbours, and to about 0.03 electron. In our tests an imbalance of under 0.2 electron followed the gradient poorly.", "At Ba and Mg, a coarser mesh of k-points may change the gradient by up to a quarter, or by 0.04 × 10²¹ V/m² where it is small.", "The remaining notes are on the crystal's structure and ground state.", "DFT often gives a metal weak moments that the real one lacks, so this one's may not be real."]}, "run_times": {"this_property": ["r²SCAN single point with electric field gradients (8 atoms, 1,296 k-points, spin-polarised): 3.4 min on 16 vCPUs (Intel Xeon).", "r²SCAN single point with electric field gradients on a coarser k-mesh as a check (8 atoms, 588 k-points, spin-polarised): 3.0 min on 4 vCPUs (Intel Xeon).", "r²SCAN single point, 2 runs (8 atoms, 288 k-points, spin-polarised): 36 to 49 s each on 16 vCPUs (AMD EPYC).", "Together these used 90 vCPU-minutes."]}}